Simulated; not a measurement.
{"formula": "CsPb2Br5", "space_group": "I4/mcm", "property": "the elastic constants, and the bulk, shear and Young's moduli, in a hybrid", "method": {"name": "small strains in a hybrid, starting from the crystal as relaxed in r²SCAN0", "program": "dft", "run_in": "r²SCAN0", "as_run": ["The DFT code strained the relaxed crystal in r²SCAN0. Its stresses are corrected for a coarse k-mesh by runs of r²SCAN."], "by_quantity": ["bulk modulus: r²SCAN0, Hill's mean"], "in_general": "The crystal is strained slightly along each independent direction, in the hybrid that relaxed it and its own magnetic order. Each cell's atoms are relaxed on a coarse k-mesh, and r²SCAN's change of stress on a fine one corrects for that, except in a magnetic or correlated insulator, or where a strain nearly closes r²SCAN's gap. The moduli are Hill's means at 0 K. The DFT code relaxes the crystal and each strained cell's atoms, and gives the stresses. Our own scripts combine them and fit the constants."}, "notes": ["The DFT code strained the relaxed crystal in r²SCAN0. Its stresses are corrected for a coarse k-mesh by runs of r²SCAN."], "structure": {"cell": {"a": 8.512, "c": 15.558}, "sites": [["Cs", "4a", 0, 0, 0.25], ["Pb", "8h", 0.1702, 0.6702, 0], ["Br", "4c", 0, 0, 0], ["Br", "16l", 0.1551, 0.6551, 0.3734]], "relaxed_in": "r²SCAN0", "starting_structure": "a calculated one from the Materials Project"}, "values": {"bulk_modulus_in_GPa": 14, "shear_modulus_in_GPa": 9, "Young's_modulus_in_GPa": 22}, "notes_on_the_results": {"notes": ["Elastic constants in GPa (atoms relaxed under strains of about 1%, x along a and y in the plane of a and b): C₁₁ = 31.2, C₁₂ = 18.0, C₁₃ = 7.1, C₃₃ = 14.7, C₄₄ = 8.6, C₆₆ = 15.6.", "A polycrystal, by Hill's mean: bulk modulus 14.1 GPa, shear modulus 8.9 GPa, Young's modulus 22.1 GPa, Poisson's ratio 0.24.", "Held at r²SCAN0's lattice and not its own, and with its atoms relaxed, r²SCAN gives a bulk modulus of 14.9 GPa and a shear modulus of 9.0 GPa."]}, "run_times": {"this_calculation": ["r²SCAN relaxation in a fixed cell for the elastic constants, 5 runs (16 atoms, 32 k-points): from 11 s (4 steps) to 24 s (5 steps) on 16 vCPUs, summing to 96 s.", "r²SCAN0 relaxation in a fixed cell for the elastic constants, 4 runs (16 atoms, 9 k-points): from 23 s (1 step) to 27 s (2 steps) on 16 vCPUs, summing to 1.7 min.", "r²SCAN single point for the elastic constants, 8 runs (16 atoms): from 6 s (9 k-points) to 10 s (32 k-points) on 4 vCPUs (AMD EPYC), summing to 64 s.", "Together these used 57 vCPU-minutes."]}}